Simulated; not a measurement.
{"formula": "Sr2ScIrO6", "space_group": "C2/m", "property": "magnetic moments under pressure", "method": {"name": "r²SCAN, from cells of slightly less and more volume with the shape and atoms relaxed, at 0 K", "program": "dft", "known_error": "In our tests of r²SCAN on three strongly magnetic metals, the net moment's fall with pressure was within 12% of the measured one in two of them, but three times too small in YFe₂, and in 29 crystals whose d ln m/d ln V was 1 or more, another meta-GGA found no magnetic order in half, and typically differed by a factor of two in the rest."}, "notes": ["The values leave out spin–orbit coupling.", "The remaining notes are on the crystal's structure and ground state.", "Without a U, r²SCAN can turn an insulating oxide or halide with moments into a metal.", "The magnetic orders were compared without spin–orbit coupling, which is strong on Ir, and can change which is lowest.", "r²SCAN can give a metal moments that are too large, or that the real one lacks, and can choose the wrong order."], "caution": "Some of these results are doubtful; see the notes after them.", "values": {"log_moment_slope_with_log_volume": 0.09, "hydrostatic_bulk_modulus_GPa": 168}, "structure": {"cell": {"a": 9.757, "b": 5.629, "c": 5.68, "beta": 125.43}, "sites": [["Sr", "4i", 0.2491, 0, 0.746], ["Sc", "2a", 0, 0, 0], ["Ir", "2d", 0, 0.5, 0.5], ["O", "4i", 0.2573, 0, 0.2042], ["O", "8j", 0.0279, 0.2563, 0.2854]], "relaxed_in": "r²SCAN", "starting_structure": "a calculated one from the Materials Project"}, "ground_state": {"method": "r²SCAN", "program": "dft", "energy_above_hull_meV_per_atom": 0, "magnetic_order": "ferromagnetic"}, "notes_on_the_results": {"notes": ["With 2% less and more volume (steps of 0.02 in ln V), and the shape and atoms relaxed, in the same magnetic order, the pressure changes by +3.50 and −3.21 GPa, which is a bulk modulus of 168 GPa. Each 1% of volume changes a by 0.33%, b by 0.37% and c by 0.28%, and the angles too.", "The integral of the spin density's size, which is 0.21 μB per atom, changes by −0.17% when squeezed and by +0.17% when stretched, so d ln m/d ln V is 0.09. The net moment doesn't change.", "Its elastic constants didn't settle whether the structure is mechanically stable, and these results are for it with its symmetry kept.", "The remaining notes are on the crystal's structure and ground state.", "By the formula's charges, its Ir has four 5d electrons, and in an octahedron spin–orbit coupling usually leaves such an ion with no moment (J = 0). So the real crystal may well have no moments on Ir, and no order of them. In our tests K₂OsBr₆ and Ba₂YIrO₆ kept their moments even with the coupling, though both are really non-magnetic (Warzanowski et al., doi:10.1103/PhysRevB.108.125120, 2023; and Hammerath et al., arXiv:1707.06027, 2017)."]}, "run_times": {"this_property": ["r²SCAN relaxation in a fixed cell, 7 runs (10 atoms, 700 k-points, spin-polarised): from 20 s (1 step) to 45 s (4 steps) on 16 vCPUs (AMD EPYC), summing to 3.8 min."]}}